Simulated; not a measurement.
{"formula": "TaRu2Te6", "space_group": "C2/m", "property": "magnetic ground state among collinear orders", "method": {"name": "r²SCAN+rVV10", "program": "dft", "known_error": "On metals with no moment on V to Ni or in an f shell in our tests, it told rightly whether a magnet has a net moment or is an antiferromagnet in 4 of 7, gave moments to 7 of 18 that have no magnetic order, and made weak magnets' moments several times too large. Its competing phases and elements may have used any of our builds. Put on one zero, their energies agreed within 0.13 meV per atom in nine of ten, but about one magnetic run in fifty ended in another state."}, "notes": ["The moments are spins alone, and a site's is that within a sphere whose radius is about 0.4 of its atom's shortest bond.", "The values leave out spin–orbit coupling."], "caution": "Some of these results are doubtful; see the notes after them.", "values": {"magnetic_order": "ferromagnetic", "kind_of_order_is_decided_in_this_method": false, "net_moment_μB_per_formula_unit": 0.39, "magnetisation_T": 0.02, "site_moments_μB": {"Ru": 0.06, "Ta": 0.12}, "spin_polarisation_at_fermi_level_percent": -2, "list_of_orders": [{"order": "parallel spins", "energy_meV_per_magnetic_atom": 0}, {"order": "no moments", "energy_meV_per_magnetic_atom": 5.7}]}, "structure": {"cell": {"a": 14.239, "b": 3.756, "c": 10.38, "beta": 122.48}, "sites": [["Ru", "4i", 0.3598, 0, 0.7076], ["Ta", "2a", 0, 0, 0], ["Te", "4i", 0.0013, 0, 0.2689], ["Te", "4i", 0.3001, 0, 0.4106], ["Te", "4i", 0.3305, 0, 0.9314]], "relaxed_in": "r²SCAN+rVV10", "starting_structure": "a calculated one from the Open Quantum Materials Database"}, "ground_state": {"method": "r²SCAN+rVV10", "program": "dft", "energy_above_hull_meV_per_atom": 125}, "notes_on_the_results": {"notes": ["By their coarse meshes of k-points, the list's energies can be several meV off.", "The polarisation is averaged over about 0.1 eV, and is negative since it favours the minority spin.", "The magnetic order is undecided, since the lowest states are too close to rank with confidence. One of them has no moments, and the values are for another. DFT often gives a metal weak moments that the real one lacks, so this one's may not be real.", "No state is clearly lower than this one, of those found from seven collinear starts. The list's distances and energies, per Ta, are from rougher runs with fewer k-points, on the structure relaxed from parallel spins. With the two compared states relaxed and with the full k-points, the best other state lies 1.9 meV per Ta higher. Most of the moment lies outside the spheres of the atoms that count as magnetic, so these energies aren't couplings between those atoms' spins. One rougher run, whose opposed spins are slight within the atomic spheres, ended 0.9 meV per Ta above parallel spins, and isn't counted among the other states.", "Its states at the Fermi level have no value with spin–orbit coupling, since the ground state and the further runs with it and without it don't all have the same net moment, which may or may not be the coupling's doing."]}}